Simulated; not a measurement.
{"formula": "Zr2Ti4Au3N3", "space_group": "C2/c", "property": "relaxed structure and formation energy", "method": {"name": "r²SCAN", "program": "our DFT code", "known_error": "On compounds other than oxides and halides in our tests, it missed measured formation enthalpies by 0.06 eV per atom and volumes by 1.6% on average. Its competing phases and elements may have used any of our builds. Put on one zero, their energies agreed within 0.13 meV per atom in nine of ten, but about one magnetic run in fifty ended in another state."}, "notes": ["A learned potential took the relaxation's first steps, and DFT finished it. No distortion of lower symmetry was looked for, except any that an order of spins or orbitals brings, so the crystal may be unstable against one.", "The values with spin–orbit coupling rest on a further run, with no atom moved. All the others leave it out. In our tests on six compounds, our DFT code and VASP differed by 0.01 eV per atom on average in the coupling's effect on the formation energy.", "The hull is built from a list of measured and predicted phases of these elements, in the same method. Most of those were relaxed by a learned potential and then loosely by DFT, which in a few left the potential's cell as it was.", "In our tests the cohesive energies of 22 transition metals missed by 0.4 eV per atom on average, and a compound carries its elements' errors in proportion.", "The states at the Fermi level are averaged over about 0.1 eV.", "A label such as Ti1 counts that element's sites, in the structure's order.", "Our list of phases has no other structure of this formula, so none was compared."], "values": {"formation_energy_eV_per_atom": -1.237, "energy_above_hull_meV_per_atom": 72, "cohesive_energy_eV_per_atom": 5.8, "band_gap_eV": 0.0, "states_at_fermi_level_per_eV_per_atom": 0.52, "unenhanced_sommerfeld_coefficient_mJ_per_K2_per_mol_of_atoms": 1.22, "density_g_per_cm3": 9.77, "volume_Å3_per_atom": 14.25, "magnetic_order": "none", "formation_energy_with_spin_orbit_eV_per_atom": -1.256, "band_gap_with_spin_orbit_eV": 0.0, "states_at_fermi_level_with_spin_orbit_per_eV_per_atom": 0.52, "dimensions_of_bonding": 3, "is_polar": false, "nearest_neighbours_Å": {"Ti–N": 2.07, "Zr–N": 2.3, "Ti–Au": 2.82}, "neighbours": {"Zr": "3 N (2 at 2.30 and 1 at 2.31 Å), 3 Au (1 at 2.95 and 2 at 2.97 Å), 8 Ti at 3.04 to 3.18 Å and 1 Zr at 3.33 Å", "Ti1 and Ti2": "3 N at 2.07 to 2.11 Å, 5 Ti at 2.79 to 3.16 Å, 3 Au at 2.82 to 2.84 Å and 4 Zr at 3.04 to 3.18 Å", "Au1 and Au2": "4 Au at 2.83 to 2.84 Å, 4 Ti at 2.82 to 2.84 Å and 2 Zr at 2.95 to 2.97 Å", "N1 and N2": "4 Ti at 2.07 to 2.11 Å and 2 Zr at 2.30 to 2.31 Å [NTi₄Zr₂ octahedron, angles 83 to 98°]"}, "lowest_mixture_of_other_formulas": [{"formula": "Ti6N5", "space_group": "C2/m", "share_of_atoms": 0.489, "formation_energy_eV_per_atom": -1.854, "structure_is_from": "Alexandria"}, {"formula": "Zr7Au10", "space_group": "Cmce", "share_of_atoms": 0.378, "formation_energy_eV_per_atom": -0.652, "structure_is_by_analogy": true}, {"formula": "Ti3AuN", "space_group": "Pm-3m", "share_of_atoms": 0.111, "formation_energy_eV_per_atom": -1.138, "structure_is_from": "Alexandria"}, {"formula": "Zr2AuN", "space_group": "Cmcm", "share_of_atoms": 0.022, "formation_energy_eV_per_atom": -1.321, "structure_is_from": "Alexandria"}], "energy_above_that_mixture_meV_per_atom": 72}, "structure": {"cell": {"a": 9.397, "b": 5.425, "c": 13.786, "beta": 103.23}, "sites": [["Zr", "8f", 0.0459, 0.0817, 0.8949], ["Ti", "8f", 0.1092, 0.4107, 0.0782], ["Ti", "8f", 0.227, 0.4195, 0.4219], ["Au", "4e", 0, 0.5045, 0.25], ["Au", "8f", 0.2061, 0.1233, 0.2507], ["N", "4c", 0.25, 0.25, 0], ["N", "8f", 0.0842, 0.2523, 0.4999]], "relaxed_in": "r²SCAN", "before_relaxation": {"source": "a calculated one from the Open Quantum Materials Database", "space_group": "C2/c", "cell": {"a": 9.442, "b": 5.448, "c": 13.853, "beta": 103.23}, "sites": [["Zr", "8f", 0.0461, 0.0819, 0.8956], ["Ti", "8f", 0.109, 0.4105, 0.0776], ["Ti", "8f", 0.227, 0.4194, 0.4224], ["Au", "4e", 0, 0.5049, 0.25], ["Au", "8f", 0.2061, 0.1227, 0.2508], ["N", "4c", 0.25, 0.25, 0], ["N", "8f", 0.0841, 0.2518, 0.5]]}}, "notes_on_the_results": {"notes": ["Through its 3 N, Zr shares edges with 1 Zr and 2 Ti, and corners with 1 Zr (Zr–N–Zr 180°) and 8 Ti. Through its 3 N, each Ti shares edges with 1 Zr and 2 Ti, and corners with 4 Zr and 5 Ti (Ti–N–Ti 96 to 180°). That count leaves out Au.", "The formation energy is relative to ω-Zr (lower in r²SCAN than its usual form), ω-Ti (lower in r²SCAN than its usual form), fcc Au and N₂ molecules.", "No lower state came from starting with parallel or opposed spins."]}, "run_times": {"relaxation_and_ground_state": ["The learned potential PET-MAD, first guess at the structure, which DFT may not use (24 atoms): 15 s on 4 vCPUs (AMD EPYC).", "Our DFT code, r²SCAN single point, 13 runs: from 15 s (24 atoms, 120 k-points, light settings) to 71 s (48 atoms, 60 k-points, spin-polarised, light settings) on 16 vCPUs (Intel Xeon), summing to 8.5 min.", "Our DFT code, r²SCAN relaxation (24 atoms, 120 k-points, 5 steps): 28 s on 16 vCPUs (Intel Xeon).", "Our DFT code, r²SCAN single point with band energies (24 atoms, 144 k-points, bands at 164 k-points): 54 s on 16 vCPUs (Intel Xeon).", "Our DFT code, r²SCAN single point with density of states (24 atoms, 54 k-points, 432-point k-mesh for the density of states): 37 s on 16 vCPUs (Intel Xeon).", "Our DFT code, r²SCAN+SOC single point with density of states (24 atoms, 54 k-points, 432-point k-mesh for the density of states): 1.8 min on 16 vCPUs (Intel Xeon).", "Together these used 3.3 vCPU-hours."]}}